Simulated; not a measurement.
{"formula": "CoRh5Ir2", "space_group": "I4/mmm", "property": "magnetic moments under pressure", "method": {"name": "r²SCAN, from cells of slightly less and more volume with the shape and atoms relaxed, at 0 K", "program": "dft", "known_error": "In our tests of r²SCAN on three strongly magnetic metals, the net moment's fall with pressure was within 12% of the measured one in two of them, but three times too small in YFe₂, and in 29 crystals whose d ln m/d ln V was 1 or more, another meta-GGA found no magnetic order in half, and typically differed by a factor of two in the rest."}, "notes": ["The values leave out spin–orbit coupling.", "The remaining notes are on the crystal's structure and ground state.", "r²SCAN puts the magnetic metals Cr, Fe and Co too low in energy beside many of their compounds, so one that has been made can seem unstable, most of all where that element is among its competing phases.", "r²SCAN can give a metal moments that are too large, or that the real one lacks, and can choose the wrong order."], "values": {"log_moment_slope_with_log_volume": 0.92, "hydrostatic_bulk_modulus_GPa": 285}, "structure": {"cell": {"a": 3.797, "c": 15.084}, "sites": [["Co", "2a", 0, 0, 0], ["Rh", "2b", 0, 0, 0.5], ["Rh", "8g", 0, 0.5, 0.1238], ["Ir", "4e", 0, 0, 0.2493]], "relaxed_in": "r²SCAN", "starting_structure": "a calculated one from the Alexandria database"}, "ground_state": {"method": "r²SCAN", "program": "dft", "energy_above_hull_meV_per_atom": 38, "magnetic_order": "antiferromagnetic"}, "notes_on_the_results": {"notes": ["With 2% less and more volume (steps of 0.02 in ln V), and the shape and atoms relaxed, in the same magnetic order, the pressure changes by +6.00 and −5.41 GPa, which is a bulk modulus of 285 GPa. Each 1% of volume changes a by 0.33% and c by 0.34%.", "The integral of the spin density's size, which is 0.35 μB per atom, changes by −1.91% when squeezed and by +1.77% when stretched, so d ln m/d ln V is 0.92."]}, "run_times": {"this_property": ["r²SCAN relaxation in a fixed cell, 7 runs (16 atoms, 450 k-points, spin-polarised): from 67 s (2 steps) to 3.6 min (3 steps) on 16 vCPUs, summing to 14 min."]}}